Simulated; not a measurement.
{"formula": "Ag2Ni2TeO6", "space_group": "C2/m", "property": "phonon spectrum", "method": {"name": "harmonic phonons by finite displacements in r²SCAN+U", "program": "Our DFT code for the forces and phonopy 4.13 for the dynamical matrices, with our own scripts for the force constants, their interpolation and the sums", "known_error": "In our tests of r²SCAN, 11 of 136 crystals with a measured structure had an imaginary mode, and in 7 crystals whose lowest mode was at 20i to 73i cm⁻¹, VASP's lay within 9 cm⁻¹ of it. Those tests had phonopy's usual interpolation, and not this one, which hasn't been tested against measurement. It's least sure for the softest sound waves, which it can make too stiff or too soft, above all in layers, chains or molecules."}, "notes": ["The force constants are from frozen waves at 6 distinct wavevectors, on a superlattice that is at least 10 Å across.", "The LO–TO splitting is from Born charges and ε∞ found by perturbation theory in our DFT code with PBEsol+U, on the crystal as relaxed in PBEsol+U, with a U of 6.2 eV on Ni, so the longitudinal modes and the highest frequency are less sure than the rest.", "The optical frequencies at Γ are without the shift of the longitudinal modes.", "The zone's boundary is listed only where a wave doubles the cell.", "A negative frequency is an imaginary one.", "Wavevectors q are in the reciprocal axes of the conventional cell. After ≡ comes the shortest equivalent one.", "The values leave out spin–orbit coupling.", "The remaining notes are on the crystal's structure and ground state.", "In our tests on oxides of divalent Mn or Ni, the gap in r²SCAN with a U was mostly too narrow, by up to 1.8 eV.", "r²SCAN+U can choose the wrong magnetic order, or give one to a crystal that really has none."], "caution": "Some of these results are doubtful; see the notes after them.", "values": {"has_imaginary_modes": true, "most_imaginary_frequency_cm-1": -27, "most_imaginary_at": "Γ", "highest_frequency_cm-1": 644, "optical_frequencies_at_gamma_cm-1": [-27, 71, 81, 92, 107, 159, 160, 173, 256, 258, 285, 293, 302, 313, 323, 326, 329, 384, 385, 442, 444, 456, 458, 484, 545, 556, 570, 591, 610, 628], "highest_longitudinal_frequency_at_gamma_cm-1": 639, "frequencies_at_zone_boundary_cm-1": {"q = (1, 0, 0) ≡ (0, 1, 0)": [-23, 69, 80, 86, 88, 99, 113, 129, 136, 173, 182, 192, 236, 237, 275, 289, 306, 319, 350, 365, 397, 411, 419, 437, 450, 502, 503, 548, 567, 575, 602, 633, 644], "q = (1, 0, 1/2) ≡ (0, 1, 1/2)": [-22, 47, 59, 94, 108, 113, 122, 126, 148, 171, 183, 194, 239, 239, 276, 289, 314, 321, 359, 364, 386, 417, 429, 433, 450, 490, 499, 562, 566, 605, 608, 608, 630], "q = (0, 0, 1/2)": [-20, -15, 14, 56, 78, 92, 110, 119, 141, 160, 172, 252, 256, 287, 291, 292, 312, 323, 331, 338, 374, 391, 442, 453, 462, 464, 483, 541, 559, 602, 607, 627, 634], "q = (1/2, 1/2, 1/2)": [37, 52, 70, 88, 97, 104, 126, 132, 148, 171, 184, 190, 218, 246, 290, 299, 304, 328, 350, 371, 376, 407, 427, 442, 450, 496, 498, 562, 567, 592, 601, 622, 629], "q = (1/2, 1/2, 0)": [37, 46, 74, 80, 90, 95, 126, 139, 145, 170, 187, 191, 218, 245, 289, 295, 299, 327, 351, 371, 383, 400, 426, 441, 451, 497, 500, 553, 557, 583, 607, 627, 630]}, "dispersion_cm-1": {"(ζ, 0, 0)": {"ζ = 0": [0, 0, 0, 24, 71, 81, 92, 107, 160, 162, 174, 256, 258, 290, 293, 302, 313, 323, 328, 329, 384, 440, 444, 456, 458, 469, 484, 545, 556, 573, 610, 625, 628], "ζ = 1/2*": [37, 46, 76, 79, 85, 106, 134, 147, 148, 150, 170, 189, 221, 270, 279, 295, 299, 322, 370, 380, 381, 395, 413, 426, 457, 501, 501, 552, 559, 585, 611, 620, 631], "ζ = 1": [-23, 69, 80, 86, 88, 99, 113, 129, 136, 173, 182, 192, 236, 237, 275, 289, 306, 319, 350, 365, 397, 411, 419, 437, 450, 502, 503, 548, 567, 575, 602, 633, 644]}, "(0, ζ, 0)": {"ζ = 0": [-27, 0, 0, 0, 81, 84, 92, 107, 159, 160, 173, 256, 258, 285, 294, 302, 313, 326, 329, 330, 385, 442, 443, 456, 458, 484, 485, 545, 556, 570, 591, 628, 639], "ζ = 1/2*": [-23, 24, 67, 76, 79, 92, 108, 135, 147, 158, 164, 228, 231, 273, 277, 293, 310, 320, 355, 359, 397, 404, 425, 449, 466, 486, 501, 545, 565, 569, 597, 631, 641], "ζ = 1": [-23, 69, 80, 86, 88, 99, 113, 129, 136, 173, 182, 192, 236, 237, 275, 289, 306, 319, 350, 365, 397, 411, 419, 437, 450, 502, 503, 548, 567, 575, 602, 633, 644]}, "(0, 0, ζ)": {"ζ = 0": [-26, 0, 0, 0, 71, 81, 92, 107, 160, 168, 181, 256, 258, 285, 293, 302, 313, 323, 328, 329, 384, 386, 444, 456, 456, 458, 484, 545, 556, 591, 610, 617, 628], "ζ = 1/4*": [-20, -13, 8, 64, 71, 80, 92, 109, 160, 163, 175, 255, 256, 286, 292, 296, 312, 324, 330, 334, 379, 389, 442, 455, 460, 460, 484, 548, 552, 597, 609, 622, 631], "ζ = 1/2": [-20, -15, 14, 56, 78, 92, 110, 119, 141, 160, 172, 252, 256, 287, 291, 292, 312, 323, 331, 338, 374, 391, 442, 453, 462, 464, 483, 541, 559, 602, 607, 627, 634]}}, "density_of_states": {"bin_width_cm-1": 40, "percent_of_modes": [3, 7, 10, 7, 7, 4, 5, 9, 5, 7, 7, 5, 6, 4, 5, 9, 0], "percent_imaginary": 1.0}, "mean_frequency_cm-1": null, "zero_point_energy_meV_per_atom": null, "vibrational_entropy_J_per_K_mol_atoms": null, "isochoric_heat_capacity_J_per_K_mol_atoms": null}, "structure": {"cell": {"a": 5.278, "b": 9.008, "c": 6.411, "beta": 115.6}, "sites": [["Ag", "4g", 0, 0.3169, 0], ["Ni", "4h", 0, 0.3343, 0.5], ["Te", "2c", 0, 0, 0.5], ["O", "4i", 0.4061, 0, 0.6858], ["O", "8j", 0.0629, 0.158, 0.3205]], "relaxed_in": "r²SCAN+U (U = 2.4 eV on Ni)", "starting_structure": "a calculated one from the Alexandria database"}, "ground_state": {"method": "r²SCAN+U", "program": "our DFT code", "energy_above_hull_meV_per_atom": 19, "magnetic_order": "antiferromagnetic"}, "notes_on_the_results": {"notes": ["For the interpolation, each force constant, apart from the dipoles' part, which is summed by Ewald's method, is shared among its pair's periodic images, with weights that fall as the seventh power of their distance, and the shares are then adjusted to meet Born and Huang's conditions of rotational invariance and zero stress. That leaves the modes at the superlattice's own wavevectors as they were calculated.", "There are imaginary modes at 4 of the 6 wavevectors that were calculated. The lowest calculated mode is 27i cm⁻¹ at Γ. It has 61% of its kinetic energy on Ag, 15% on Te, 13% on Ni and 12% on O, and moves the atoms mostly along a. Ag moves furthest. So the crystal would distort at 0 K, unless zero-point motion prevents it. Heat can make such a structure stable, which harmonic phonons can't show.", "The sums over the modes don't count as values, since they need every mode to be real. With every imaginary mode, which is 1.0% of all, taken as a real one of the same size, the sums over the zone give a mean frequency of 316 cm⁻¹, a zero-point energy of 58.7 meV per atom, and at 298 K an entropy of 23.9 and a heat capacity of 19.9 J/(K·mol of atoms). The lowest gap in the spectrum runs from 507 to 541 cm⁻¹.", "The forces are those of its calculated antiferromagnetic order at 0 K.", "The dispersion's lines are in the reciprocal axes of the conventional cell, and run from Γ up to the wave that doubles the primitive cell. A point with * is interpolated, which is least sure for the lowest branches, and can make a real mode imaginary, or an imaginary one real. At ζ = 0 the longitudinal modes have their shift for that direction."]}, "run_times": {"this_property": ["Our DFT code, r²SCAN+U single point, 90 runs (spin-polarised): from 44 s (22 atoms, 252 k-points) to 4.3 min (44 atoms, 126 k-points) on 16 vCPUs (AMD EPYC), summing to 4.3 h.", "Our DFT code, PBEsol+U single point, 4 runs (22 atoms, spin-polarised): from 11 s (24 k-points, light settings) to 25 s (40 k-points) on 4 vCPUs (AMD EPYC), summing to 64 s.", "Our DFT code, PBEsol+U single point, 2 runs (22 atoms, spin-polarised): 18 s (147 k-points) and 24 s (192 k-points) on 16 vCPUs (AMD EPYC).", "Our DFT code, PBEsol+U search for the lowest filling of the orbitals, 2 runs (22 atoms, 12 k-points, spin-polarised, light settings): 9 to 16 s each on 4 vCPUs (AMD EPYC).", "Our DFT code, PBEsol+U relaxation (22 atoms, 75 k-points, spin-polarised, 8 steps): 29 s on 16 vCPUs (AMD EPYC).", "Our DFT code, PBEsol+U single point with band energies, 3 runs (22 atoms, 147 k-points, spin-polarised): from 21 s (bands at 30 k-points) to 40 s (bands at 132 k-points) on 16 vCPUs (AMD EPYC), summing to 84 s.", "Our DFT code, PBEsol+U DFPT permittivity and Born charges with their ground state (22 atoms, 147 k-points, further k-points of its own for the field's response, spin-polarised): 4.3 min on 16 vCPUs (AMD EPYC).", "phonopy, phonon spectrum and thermal properties from given force constants (11 atoms): 5 s on 4 vCPUs (AMD EPYC).", "phonopy, phonon spectrum and thermal properties from given force constants (11 atoms): 29 s on 1 vCPU (Intel Xeon).", "phonopy, phonon density of states from given force constants (11 atoms): 11 s on 1 vCPU (Intel Xeon).", "phonopy, phonon dispersion from given force constants (11 atoms): 1 s on 1 vCPU (Intel Xeon).", "Together these used 70 vCPU-hours."]}}